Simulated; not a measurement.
{"material": "amorphous Ge₅₀Si₁₁Sn₉S₃₀", "nominal_atomic_percent": {"Ge": 50.0, "S": 30.0, "Si": 11.0, "Sn": 9.0}, "how_its_cells_were_made": "A learned potential (a NEP) cooled 6 melts of about 100 atoms (starting temperature 1200 K) at 0.7 K/ps, under 0.3 GPa, and another, PET-MAD, annealed them. VASP, in r²SCAN+rVV10 without spin, then relaxed each glass's atoms and volume at 0 K. The melts were cooled under a load, which was chosen to bring six trial glasses near their measured densities. So fast a quench leaves more disorder than a real glass has, and the composition may really crystallise or unmix.", "cell": "Number 1 of 6. One cell's values scatter about the glass's.", "atoms_in_the_cell": {"Ge": 50, "S": 30, "Si": 11, "Sn": 9}, "structure": {"method": "A learned potential's quench, last relaxed in r²SCAN+rVV10 by our DFT code.", "cubic_cell_side_angstrom": 13.255, "positions_angstrom": {"Ge": [[10.66, 12.71, 0.88], [11.89, 10.15, 3.83], [2.17, 6.73, 12.36], [0.58, 11.28, 11.33], [2.32, 8.22, 6.63], [8.66, 4.59, 5.22], [2.54, 10.27, 5.3], [3.57, 11.15, 8.63], [2.67, 0.02, 1.26], [2.97, 11.74, 10.97], [0.25, 9.94, 9.36], [2.08, 2.88, 10.19], [6.67, 7.84, 3.34], [1.27, 0.76, 7.48], [4.8, 4.02, 1.95], [13.01, 0.32, 11.38], [4.57, 3.64, 12.85], [2.6, 3.45, 2.94], [1.96, 10.81, 1.56], [5.75, 9.99, 2.52], [3.21, 7.27, 1.26], [1.41, 7.24, 2.92], [5.42, 6.35, 1.89], [8.9, 12.94, 4.24], [2.04, 5.42, 4.41], [0.62, 1.14, 0.34], [6.0, 7.56, 5.73], [4.89, 10.8, 4.73], [9.09, 1.28, 10.9], [0.16, 10.03, 0.1], [7.56, 10.59, 0.98], [1.06, 9.66, 3.54], [8.36, 12.77, 1.71], [6.61, 0.91, 4.43], [6.05, 5.39, 11.66], [3.47, 0.87, 10.94], [9.39, 8.92, 1.0], [6.77, 10.02, 6.3], [4.43, 13.19, 4.93], [4.4, 10.02, 12.07], [13.11, 7.63, 12.71], [2.29, 4.28, 12.21], [11.35, 10.4, 1.41], [4.58, 1.08, 13.07], [3.66, 0.06, 7.36], [13.17, 1.83, 9.41], [2.69, 0.98, 3.52], [2.47, 8.93, 8.91], [1.14, 3.48, 0.93], [3.76, 6.33, 6.0]], "S": [[7.95, 5.18, 10.52], [12.75, 2.59, 4.57], [6.3, 2.73, 5.81], [7.87, 13.22, 7.49], [8.87, 7.51, 2.79], [10.79, 13.13, 11.87], [0.34, 11.49, 7.74], [6.52, 6.98, 13.21], [10.81, 5.59, 4.69], [0.07, 7.78, 6.38], [12.39, 4.49, 7.24], [7.75, 12.58, 11.0], [12.69, 6.83, 1.69], [6.31, 2.67, 9.16], [11.11, 6.99, 8.9], [10.96, 4.37, 13.19], [7.4, 6.11, 6.84], [11.83, 12.35, 4.69], [1.33, 6.07, 9.25], [9.38, 3.04, 7.16], [8.34, 10.63, 4.54], [2.22, 2.88, 6.57], [6.44, 2.36, 2.46], [10.39, 9.73, 10.96], [8.0, 2.45, 12.67], [5.87, 10.65, 8.92], [10.2, 10.2, 7.61], [4.96, 6.71, 10.01], [12.19, 0.82, 1.79], [9.67, 2.78, 3.09]], "Si": [[6.86, 1.09, 0.67], [7.49, 2.11, 7.45], [3.5, 8.12, 10.91], [11.27, 9.16, 9.15], [11.39, 3.93, 3.53], [0.6, 4.0, 5.74], [4.99, 0.94, 9.13], [3.89, 9.54, 1.08], [12.37, 4.62, 1.48], [6.64, 12.62, 9.19], [12.99, 6.41, 7.96]], "Sn": [[3.44, 4.56, 8.31], [7.03, 9.71, 11.72], [8.73, 4.39, 1.27], [7.6, 7.38, 9.18], [1.09, 12.76, 5.07], [10.01, 8.7, 5.26], [10.28, 7.38, 12.05], [10.82, 3.39, 9.44], [11.29, 12.54, 7.33]]}}, "density": {"method": "The volume that VASP's r²SCAN+rVV10 gave after the learned potential's quench.", "known_error": "It was about 4% under the measured density in 32 chalcogenide glasses and films.", "g_per_cm3": 4.26}, "thermal_conductivity": {"method": "Calculated by the harmonic theory of Allen and Feldman, in r²SCAN+rVV10 without spin, by our plane-wave PAW DFT code. That relaxed the cell's atoms again at its volume, to 0.003 eV/Å, and found its force constants by perturbation theory, at 300 eV and Γ. They were interpolated to 4×4×4 wavevectors. The long-ranged forces of the Born charges are left out in this cell, where the filled and empty levels at that k-point, which may be a defect's, lie within 0.5 eV, and the levels there are smeared by 0.05 eV. A mode's diffusivity sums its couplings to the others by the heat flux, and we gave that sum's delta function a Gaussian's standard deviation of 0.61 meV, which is four spacings of the lower half of the modes. The modes have Bose–Einstein statistics, and the structure is frozen at every temperature. Anharmonicity, the long free paths of sound waves, any electrons' heat and a film's interfaces are left out.", "known_error": "It usually reads low, and it failed its check on changes. For about 35 chalcogenide glasses and films at room temperature, it gave a median of about 0.75 of the measured value, and 0.6 to 1.15 for eight in ten. Most bulk selenides read about 0.7, as did Ge₂Sb₂Te₅, the best-measured film, while one laboratory's films and two Te-rich glasses mostly read high. It followed the changes among bulk Ge–Ga–Se glasses, but among like tellurides it did worse than assuming none. Other temperatures are unchecked, and many such glasses soften or crystallise below 600 K.", "at_300_k_w_per_m_k": 0.264, "along_x_y_and_z_at_300_k_w_per_m_k": [0.26, 0.266, 0.266], "by_temperature_w_per_m_k": {"100 K": 0.218, "150 K": 0.244, "200 K": 0.255, "250 K": 0.261, "300 K": 0.264, "400 K": 0.267, "500 K": 0.269, "600 K": 0.27}}, "run_times": ["r²SCAN+rVV10 relaxation, perturbation theory and Allen–Feldman sums in our DFT code (100 atoms): 549 s on 16 vCPUs (AMD EPYC)."]}